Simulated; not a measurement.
{"formula": "SrLaNiTaO6", "space_group": "F-43m", "property": "magnetic ordering temperature, exchange couplings and magnons", "method": {"name": "r²SCAN+U (U = 2.4 eV on Ni) fit to collinear orders' energies, with a classical Monte Carlo", "program": "The DFT code and UppASD 6.0.2", "known_error": "On oxides and fluorides with a U it was mostly too low, and came within a quarter of the measured ordering temperature for 7 of 9 in our first test but only 1 of 11 in a second, where it gave 0.1 to 2 times the measured one, and it was far too high for a ferromagnetic iodide."}, "notes": ["The couplings are from the energies of collinear orders, with the relaxed crystal held. 10 runs were made, in cells of up to 40 atoms. The k-meshes have 16 to 36 points.", "The magnons are from linear spin-wave theory without anisotropy.", "The Curie–Weiss temperature is much rougher than an ordering temperature, and can have the wrong sign where couplings compete.", "A coupling's neighbours are the number of such pairs that an atom of its first site has, on average.", "With the same couplings, quantum spins S would have mean-field and Curie–Weiss temperatures (S + 1)/S times as large as these classical ones.", "With a U the couplings and magnons may still be too strong. Classical spins order too low, which can hide that in the temperature.", "The values leave out spin–orbit coupling.", "The remaining notes are on the crystal's structure and ground state.", "In our tests on oxides of divalent Mn or Ni, the gap in r²SCAN with a U was mostly too narrow, by up to 1.8 eV.", "r²SCAN+U can choose the wrong magnetic order, or give one to a crystal that really has none."], "values": {"neel_temperature_K": 34, "mean_field_temperature_K": 47, "curie_weiss_temperature_K": -49, "model_keeps_the_order": true, "magnon_bandwidth_meV": 12, "fastest_magnon_speed_km_per_s": 8.6, "mean_spins_with_what_they_induce_μB": {"Ni": 2.0}, "chief_couplings": [{"pair": "Ni–Ni", "distance_Å": 5.62, "neighbours": 12, "spins": "half opposed", "J_meV": -0.06}, {"pair": "Ni–Ni", "distance_Å": 7.95, "neighbours": 6, "spins": "opposed", "J_meV": -2.0}]}, "structure": {"cell": {"a": 7.948}, "sites": [["Sr", "4a", 0, 0, 0], ["La", "4b", 0.5, 0.5, 0.5], ["Ni", "4c", 0.25, 0.25, 0.25], ["Ta", "4d", 0.75, 0.75, 0.75], ["O", "24g", 0.5032, 0.25, 0.25]], "relaxed_in": "r²SCAN+U (U = 2.4 eV on Ni)", "starting_structure": "a calculated one from the Alexandria database"}, "ground_state": {"method": "r²SCAN+U", "program": "dft", "energy_above_hull_meV_per_atom": 49, "magnetic_order": "antiferromagnetic"}, "notes_on_the_results": {"notes": ["They are fitted to E = −Σ J e·e over pairs of unit vectors, so a positive J favours parallel spins. There are 2 couplings, out to 7.9 Å, which take in those of longer bonds. The fit misses the energies by 0.03 meV per spin, where those energies span 12 meV per spin.", "All of one atom's couplings add up to: Ni +12.0 meV. In such a sum each counts as positive where it favours this order. In the model, parallel spins lie 12 meV per spin above this order, with the structure held.", "In the model this order is stable against every small turn, so no spiral, canting or other order lies lower.", "The remaining notes are on the crystal's structure and ground state.", "Another structure of this formula, one from the Materials Project in space group Cm, lies 33 meV per atom below the crystal."]}, "run_times": {"this_property": ["r²SCAN+U single point, 8 runs (spin-polarised): from 17 s (20 atoms, 32 k-points) to 70 s (40 atoms, 16 k-points) on 4 vCPUs (Intel Xeon), summing to 4.9 min.", "r²SCAN+U single point, 2 runs (40 atoms, 16 k-points, spin-polarised): 11 s each on 16 vCPUs.", "UppASD, classical Heisenberg Monte Carlo temperature scan with the model's ground state and spin waves (2 spins and 18 couplings per cell, supercells of some thousands of spins): 19 s on 16 vCPUs (AMD EPYC).", "Together these used 31 vCPU-minutes."]}}